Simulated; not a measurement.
{"formula": "CuTcI6", "space_group": "C2/m", "property": "magnetic ground state among collinear orders", "method": {"name": "r²SCAN+rVV10", "program": "dft", "known_error": "On oxides and halides that come out as metals without a U in our tests, it told rightly whether a magnet has a net moment or is an antiferromagnet in 25 of 44, and gave moments to 32 of 38 that have no magnetic order. Its competing phases and elements may have used any of our builds. Put on one zero, their energies agreed within 0.13 meV per atom in nine of ten, but about one magnetic run in fifty ended in another state."}, "notes": ["The moments are spins alone, and a site's is that within a sphere whose radius is about 0.4 of its atom's shortest bond. That holds only a third to three quarters of a 4d or 5d ion's spin.", "A label such as I1 counts that element's sites, in the structure's order.", "The values with spin–orbit coupling rest on a further run, with no atom moved and the spins started along c. All the others leave it out.", "r²SCAN binds monovalent Cu in halides too weakly against divalent Cu and the metal, by 0.3 to 0.5 eV for each Cu atom in our tests against measurement. So it makes the real CuCl, CuBr and CuI unstable, and halides with less Cu too stable.", "Without a U, r²SCAN+rVV10 can turn an insulating oxide or halide with moments into a metal.", "r²SCAN+rVV10 can give a metal moments that are too large, or that the real one lacks, and can choose the wrong order."], "caution": "Some of these results are doubtful; see the notes after them.", "structure": {"cell": {"a": 7.062, "b": 11.805, "c": 7.086, "beta": 113.87}, "sites": [["Cu", "2a", 0, 0, 0], ["Tc", "2d", 0, 0.5, 0.5], ["I", "4i", 0.2735, 0, 0.7292], ["I", "8j", 0.2402, 0.1593, 0.2439]], "relaxed_in": "r²SCAN+rVV10", "starting_structure": "a calculated one from the Alexandria database"}, "values": {"magnetic_order": "antiferromagnetic", "kind_of_order_is_decided_in_this_method": true, "net_moment_μB_per_formula_unit": 0.0, "site_moments_μB": {"Cu": [0.34, -0.34], "Tc": [2.17, -2.17], "I1": [0.04, -0.04], "I2": [0.08, -0.08]}, "with_spin_orbit": {"sizes_of_spin_moments_μB": {"Cu": 0.31, "Tc": 2.15}}, "without_it_on_the_same_k_points": {"sizes_of_spin_moments_μB": {"Cu": 0.34, "Tc": 2.17}}, "list_of_orders": [{"order": "the ground state's order (spins opposed in half of the Tc–Tc pairs at 6.91 Å and all at 7.08 Å)", "energy_meV_per_magnetic_atom": -34}, {"order": "spins opposed in half of the Tc–Tc pairs at 6.91 Å and none at 7.08 Å", "energy_meV_per_magnetic_atom": -17.9}, {"order": "spins opposed in none of the Tc–Tc pairs at 6.91 Å and all at 7.08 Å", "energy_meV_per_magnetic_atom": -15.9}, {"order": "spins opposed in all of the Tc–Tc pairs at 6.91 Å and none at 7.08 Å", "energy_meV_per_magnetic_atom": -15.6}, {"order": "parallel spins", "energy_meV_per_magnetic_atom": 0}]}, "ground_state": {"method": "r²SCAN+rVV10", "program": "dft", "energy_above_hull_meV_per_atom": 51}, "notes_on_the_results": {"notes": ["By their coarse meshes of k-points, the list's energies can be several meV off.", "Spins are opposed in half of the Tc–Tc pairs at 6.88 Å and in all at 7.06 Å. The spins form alternating (1 1 −1) layers, 5.3 Å apart. The pairs that I bridges at over 140° are Cu–I–Tc at 5.93 Å (180°), all opposed. With its spins parallel, the net moment is 3.59 μB per formula unit, which counts the spin outside the spheres too.", "This is the lowest state found from 15 collinear starts. The list's distances and energies, per Tc, are from rougher runs with fewer k-points, on the structure relaxed from parallel spins. With the two compared states relaxed and with the full k-points, this state lies 33 meV per Tc below parallel spins. The list leaves out further states, from −15.2 up."]}}